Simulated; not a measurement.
{"formula": "Y2AgAl", "space_group": "Fm-3m", "property": "Bader charges", "method": {"name": "r²SCAN, with Bader's analysis of the density", "program": "our DFT code", "known_error": "In our tests on over 100 crystals, our DFT code's and VASP's mean charges of an element differed by 0.01 e in the median, and by about 0.3 e at most, in perchlorates, where our DFT code's match a calculation with all the electrons."}, "notes": ["A Bader charge is not an oxidation state: in a salt it's usually smaller, and in an alloy it also counts how the atoms share the space.", "Our own script averages the atoms' charges, and gives any maximum of the density on a bond between two like atoms of a non-metal or metalloid to those atoms.", "Electrons between the atoms, as in an electride, count as an atom's unless the density has a maximum there."], "values": {"mean_charges_e": {"Y": 1.53, "Ag": -1.39, "Al": -1.66}, "mean_basin_volumes_Å3": {"Y": 17.5, "Ag": 29.3, "Al": 32.2}}, "structure": {"cell": {"a": 7.281}, "sites": [["Y", "8c", 0.25, 0.25, 0.25], ["Ag", "4a", 0, 0, 0], ["Al", "4b", 0.5, 0.5, 0.5]], "relaxed_in": "r²SCAN", "starting_structure": "a calculated one from the Alexandria database"}, "ground_state": {"method": "r²SCAN", "program": "our DFT code", "energy_above_hull_meV_per_atom": 13, "magnetic_order": "none"}, "run_times": {"this_property": ["Our DFT code, r²SCAN single point with Bader charges (4 atoms, 13×13×13 k-mesh): 10 s on 4 vCPUs (Intel Xeon)."]}}